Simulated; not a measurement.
{"film": "NiSi", "face": "NiSi(111)", "precursor": "Ni(CH2CHCH2)Cp", "co_reactants": ["Si2Cl6", "H2"], "abbreviations": {"CpH": "cyclopentadiene, C5H6", "Cp": "cyclopentadienyl, C5H5"}, "about": "A calculated cycle of thermal atomic layer deposition (ALD), in growth on one face of the film itself, so it says nothing of nucleation on another material. Its values are calculated, and use a measurement only where they say so. The precursor and the process may never have been tried, and volatility wasn't calculated. * marks an adsorbed species, (g) a gas and (s) a solid. Formulas show which atoms are joined, and no multiple bonds.", "caveat": "In rev-vdW-DF2's tests of this slab with Cl, CO and an adatom, a finer k-mesh than the energies' moved an energy of adsorption by up to 0.01 eV (0.8%), a wider cell (where the site was the same) by 0.009 eV (0.7%), and more held layers by 0.03 eV (2.3%), where the percentages are of those energies' mean size.", "series": ["Thermal ALD on NiSi(111) with Si2Cl6 and then H2, in which the metal's precursor changes", "Thermal ALD on NiSi(111) from Ni(CH2CHCH2)Cp, in which the co-reactant changes", "Thermal ALD from Ni(CH2CHCH2)Cp and Si2Cl6 and then H2, in which the film or its face changes"], "conditions": "Ni(CH2CHCH2)Cp at 10 Pa for 2 s, then Si2Cl6 at 100 Pa for 10 s, then H2 at 100 Pa for 10 s, each followed by 5 s in vacuum.", "method": {"slab": "The slab was cut from the crystal at rev-vdW-DF2's lattice (a = 5.156, b = 3.364, c = 5.600 Å), and is 8.2 Å thick, with its lowest 57% of atoms held and Ni and Si outermost. In rev-vdW-DF2 it had the lowest surface energy, by only 1 to 3%, of 39 endings of 9 low-index faces that aren't polar, each in its smallest cell, at chemical potentials midway between those of the film's equilibria with its two neighbouring solids.", "dft": "Plane-wave PAW DFT in our DFT code. Each adsorbed fragment and each step was calculated alone on a slab about 11 to 14 Å wide. Learned potentials proposed poses and paths, and rev-vdW-DF2 gave the structures and the adsorbates' harmonic vibrations. r²SCAN+rVV10, optB88-vdW and RPBE are single points on those. optB88-vdW is close kin to rev-vdW-DF2, so their agreement shows little. RPBE has no dispersion, and can leave a molecule unbound on those structures, which acts as a false barrier to its landing, so its kinetics means little for bulky precursors.", "network": "The steps were listed by rule: the loss of each ligand, the scissions of small fragments, chosen transfers of H and of ligands, and the ways to volatile products. A step outside that list may be faster. A metal complex or silane that any of our cycles doses is taken only in the pose in which it lands, even where a step makes it on the face. Some have a form that is lower by 0.2 to about 2 eV, so such a step can be far too slow. A larger ligand breaks down only by the one or two routes that a rough search with the learned potential PET-MAD found easiest, and takes H in one order. That choice matters: for one Ru precursor, adding other cycles' carbon fragments cut the growth 7 to 600 times, and the precursor's own deposition thousands of times.", "rates": "Harmonic transition-state theory, on the adsorbates' own modes less a saddle's lowest, with those under 50 cm⁻¹ raised to that, and ideal gases with their full entropy. There's no tunnelling, and equivalent paths count once. Diffusion and a molecule's landing in its adsorbed state are assumed to have no barrier. An atom joins or leaves a solid, with no barrier, as a bare adatom. On a flat face a lone one usually lies well above the solid, so the last ligand may leave more easily at a real step or island. A metal atom can also do so with one of the face's O, as at a kink, and in a further run with one halogen. Either can give etching, which may or may not be real. Where DFT's layers of a compound film's own elements, or of Al or Zn, gather into islands, atoms also pass straight between those and the solids, which can speed etching as well as growth, though a step's values are a lone adatom's. Other atoms first have to leave theirs.", "simulation": "Our own mean-field rate equations, with 15 sites a nm² and nothing fitted to measurements, ran from the clean face for up to 100 cycles. Residues can go on building up for thousands, so even a growth that isn't marked as still changing may later fall, or stop. By-products never return, one with a metal, Si or B but no C or H leaves no faster than its vapour pressure in that functional allows (where it isn't also a reactant, and the calculated solids and 100 Pa of O2 can make it up; RPBE's is often many powers of ten above the others', and can give false etching), and the face keeps its structure. In a cycle, residues stay on top and block the face, and a solid that their chemical potentials favour is only noted. The precursor was also run by itself, on the steps that all its cycles on this face share, and once more with its metal's carbides, nitrides, oxides and phosphides free to grow and one atomic layer of the film within reach. Any carbon of its own can also become graphite, with no barrier, in a third such run, and in no other. In those three its own O, and its N except on a nitride, are crowded as its other fragments are. No other solid has a surface of its own, so the model can miss the growth of an oxide that ends a real window. The cycles ended sooner only where they repeated exactly, or were very slow to integrate. Any others are marked as still changing if their deposit varied by over 5% plus 0.005 atoms a nm² in the last 30, unless they swing. A swing's mean can depend on the time steps. The metal and each calculated compound of the film's two elements can grow, with no barrier to nucleation or to mixing, though a bare metal atom reaches a compound only through its pure solid, and one atomic layer of the earlier film can react in each cycle, or in the whole of a reactant's run by itself. Many windows rest on that depth. Si or B that nothing takes up stays adsorbed, so its dose limits itself by assumption. Bare foreign adatoms that are under 1e-20 a site name no solid, unless the face also holds islands of them, or bare carbon chains.", "crowding": "A fragment's binding weakens as in DFT's layers of it, or of one with the same two or more atoms other than H, and steeply beyond the densest, which a small cell can make too sharp for a large ligand. Any other, and NH3, is raised by the layer's spreading pressure times its van der Waals footprint, and if it's volatile by at most its binding. Any attraction in DFT's layers is left out, unless single atoms gather into islands. A gas with a calculated vapour pressure counts as volatile above 1e-4 Pa, a sharp switch that can itself start or stop the growth. Only this cycle's own layers lend their curves, so another cycle on this face may crowd the same fragment differently. A molecule that may lie on top of the layer takes almost no room, so one that evaporates slowly can pile up past a layer. A metal complex's saddle is raised as its reactants are, and any other by the mean of its two sides. There are no hydrogen bonds between unlike species, so NH3 and H2O are hindered too much. In 5678 of our rev-vdW-DF2 calculations of a fragment or a saddle in a layer of another, made after this rule was chosen, the mean rise was 0.52 eV, and 0.80 eV by this rule, whose mean error was 0.50 eV (77% of the rises' mean size). 40% of those layers were of O, CO, Cl or F, and 75% on pure metals. A full layer can jam, since a step's products need their whole size in it, which can give a false lack of growth. Growth can be very sensitive to those sizes: making one residue 7% smaller cut one cycle's a hundredfold, and giving fragments that differ only in H their own sizes, in place of one, moved some onsets by over 200 K, in several functionals alike. The model also assumes that H crowds only H, that bare metal atoms crowd only each other, that a co-reactant's own O, N, halogen, Si, B, Al or Zn species crowd only each other (but for O beside a halide or oxide precursor), and that all the rest crowd each other. In DFT's layers those groups do crowd each other. The assumption stands in for a real layer's defects and for reactions on top of it, so the groups' amounts can add up to more than a real face holds. One further run has a single group. Where a layer was calculated in two cells, and its lone fragment binds more strongly in the wider one than in the narrower, that gain is left out, as is any smaller repulsion."}, "checks_against_measurements": ["This model missed our pass mark against published processes (70% of each outcome right, and temperatures within 50 K, better than guessing their median and 75% in order). So did an earlier version, whose cases guided its changes. It ran at its own doses, on flat faces, and is fitted to no case, but wasn't built blind to any. Growth counted, self-limited or not, at any temperature that the paper tried, unless one foreign solid stayed favoured. The figures are rev-vdW-DF2's. Its new cases are too few for a pass. Of 6 processes that grew the metal, it grew it in 3, but all of those are just old cases with one more dose. In 6 that grew an oxide or a nitride, it grew no metal, but nothing else either. For 7 precursors, its temperatures of decomposition were a mean 219 K from the published ones (42% of the absolute temperature; +162 K with its sign), or 120 K (23%; +40 K) if their carbon can become graphite, against 85 K for guessing their median. Many of the published ones are only upper bounds, and one is disputed. On the old cases, which are no test of the changes, it grew the metal in 19 of the 24 that did (RPBE in 4, and rev-vdW-DF2 in 2 if every adsorbate crowds every other), and wrongly in 3 of the 11 that didn't. It was off by 78 K (16%; +58 K) in 18 lowest reported temperatures of growth, against 47 K for guessing, and by 267 K (50%; +255 K) in 8 of decomposition, or 126 K (24%; +37 K) with graphite, against 86 K. Temperatures outside 50 to 650 °C count as those ends, and without graphite 9 of the 15 precursors didn't decompose below 650 °C. Most of the processes that grew the metal burn the ligands of Ru, Rh or Ir, and none confirms the model's growth from a chloride, or of a silicide or an aluminide.", "Against the tabulated enthalpies of 26 whole reactions of 12 precursors (halides, carbonyls and RuO₄), for each molecule of precursor, the mean absolute error was 1.57 eV (47% of the mean size) in rev-vdW-DF2, 1.59 (47%) in r²SCAN+rVV10, 1.94 (57%) in optB88-vdW and 1.76 (52%) in RPBE. Every one was too far uphill in every method, so the methods' spread doesn't show this error. VASP repeated three of them in all but RPBE, and was a further 0.05 to 0.36 eV uphill (2% to 13% of the error). In rev-vdW-DF2, 93 differences between them of over 0.3 eV (5.1 on average) were 15% off, and 95% had the right sign. So rev-vdW-DF2 missed our pass mark (0.5 eV and 15%). For 3 that burn two precursors' ligands, the mean absolute error was 5.53 eV (8.9% of the mean size) in rev-vdW-DF2, 4.46 (7.1%) in r²SCAN+rVV10, 5.67 (9.1%) in optB88-vdW and 4.88 (7.8%) in RPBE. So rev-vdW-DF2 missed our pass mark (the same).", "Against 15 barriers of small molecules on Ru, Rh, Ir and NiAl, derived from measurements (three are those of functionals that match molecular beams, one of them RPBE), the mean absolute error was 0.41 eV (46% of the mean size) in rev-vdW-DF2, 0.50 (55%) in r²SCAN+rVV10, 0.35 (39%) in optB88-vdW and 0.16 (18%) in RPBE. On average rev-vdW-DF2 put the 7 from the gas 0.56 eV (77%) too low, the 5 splittings on the surface 0.29 eV (31%) too low and the 3 recombinations 0.28 eV (22%) too high. In rev-vdW-DF2, 29 differences between them of over 0.2 eV (0.87 on average) were 58% off, and 86% had the right sign. So rev-vdW-DF2 missed our pass mark (0.2 eV and 25%, with differences under 50% off and 85% right in sign). RPBE met it. Trends between faces are barely tested. No measured case had a halogen, a precursor or a large ligand, or was on Mo or a silicide.", "Against 9 binding energies of H, O and small molecules on Ru, Rh and Ir, derived from measurements, the mean absolute error was 0.33 eV (29% of the mean size) in rev-vdW-DF2, 0.49 (43%) in r²SCAN+rVV10, 0.33 (29%) in optB88-vdW and 0.29 (25%) in RPBE. In rev-vdW-DF2, all of them were too strong. RPBE's error is mostly that of NH₃ and two alkanes, which it binds too weakly or not at all. In rev-vdW-DF2, 7 differences between them of over 0.2 eV (0.61 on average) were 25% off, and 100% had the right sign. So rev-vdW-DF2 missed our pass mark (0.2 eV and 25%, with differences under 50% off and 85% right in sign). Trends between faces are barely tested. No measured case had a halogen, a precursor or a large ligand, or was on Mo or a compound."], "this_network": {"fragments": 79, "steps": {"with a saddle": 111, "with no saddle on their lowest proposed path": 1, "with an estimated top": 4, "dropped, since a fragment of theirs falls apart by itself": 1}, "layers": 15}, "how_steps_are_given": "Each functional's list is the reaction energy and the barrier (electronic, in eV), and log10 of the rate constant per second at 200, 300 and 400 °C. All are for the bare face, and count from reactants that lie apart, so crowding changes them. A rate is the constant times each reactant's coverage, and a landing's is for one site at its dose's pressure. The bonds and the prefactor are rev-vdW-DF2's, and the prefactor goes with the electronic barrier at 300 °C. The lists of fastest steps rank only scissions, chosen transfers and desorption, and not additions or most other reverse steps, which may be faster.", "cycle": {"simulation": "rev-vdW-DF2's at 400 °C", "outcome": "self-limited growth, off the film's composition, with solid C favoured", "its last cycle's balance for each Ni atom, to two figures, without traces but with side reactions, which an endless supply of gas can make huge": "Ni(CH2CHCH2)Cp(g) + 0.27 Si2Cl6(g) + 0.55 H2(g) → 0.035 Ni3Si2(s) + 0.43 Ni2Si(s) + 0.024 NiSi(s) + 1.3 CpH(g) + 0.052 C2H4(g) + 0.68 C2H2(g) + 0.047 CH3(g) + 1.6 HCl(g)", "route": "One closed route along that cycle's net flows, for one unit of Ni2Si. Others run beside it, so its net reaction needn't be the balance. It builds more of a large ligand than it takes up, by running that ligand's breakdown backwards. That is unlikely to be real, as the listed steps can make few other large molecules.", "net": {"reaction": "2 Ni(CH2CHCH2)Cp(g) + 1/2 Si2Cl6(g) + 11/10 H2(g) → Ni2Si(s) + 16/5 CpH(g) + 3 HCl(g)", "electronic energy, and free energy at 200, 300 and 400 °C with each gas at 1 bar, in eV": {"rev-vdW-DF2": [0.13, -1.78, -2.14, -2.5], "r²SCAN+rVV10": [0.5, -1.41, -1.78, -2.14], "optB88-vdW": [0.38, -1.52, -1.89, -2.25], "RPBE": [-0.01, -1.92, -2.29, -2.64]}, "agreement": "The functionals agree on the sign at 300 °C, where they differ by up to 0.51 eV, or 25% of its mean size.", "by_other_methods": {"about": "Enthalpy at 298 K, partly from measurement. The gases and the solid's free atoms are in each method, in Gaussians, with rev-vdW-DF2's vibrations. The atoms condense by their elements' measured enthalpies of sublimation (CRC Handbook, 2000), and a compound forms from its elements in rev-vdW-DF2. It has no spin–orbit coupling, whose lowering of a heavy atom would put deposition further downhill. No rate or simulation uses it. Against the tabulated enthalpies of 12 reductions of gaseous halides and oxides by H₂, the mean absolute error was 0.46 eV (20% of the mean size) in ωB97M-V, 0.55 (23%) in ωB97M(2) and 0.35 (15%) in CCSD(T). So ωB97M-V missed our pass mark (0.5 eV and 15%). On the 26 reactions by which the slabs' methods were checked, the mean absolute error was 0.72 eV (21% of the mean size) in ωB97M-V, 0.85 (25%) in ωB97M(2) and 0.32 (9.4%) in CCSD(T). On the 3 that burn ligands, the mean absolute error was 1.68 eV (2.7% of the mean size) in ωB97M-V, 1.68 (2.7%) in ωB97M(2) and 0.32 (2.1%) in CCSD(T) (on the 1 that gave a value). No scored case had Rh or Ir. The double hybrid ωB97M(2) can break down on Ni and Co complexes: it gives 4.0 eV for Ni(CO)4 → Ni + 4 CO, over twice CCSD(T)'s 1.9. No scored case had Co.", "enthalpy_at_25_°C_eV": {"CCSD(T)": 0.72, "ωB97M-V": -1.24, "ωB97M(2)": 2.67}}}, "doses": [{"dose": "Ni(CH2CHCH2)Cp", "sum": "2 Ni(CH2CHCH2)Cp(g) + 19/5 Si* → Ni2Si(s) + 14/5 cyclo[CH(Si)CHCHCHCH]* + 2/5 cyclo[CCCHCHCH]* + 12/5 H2(g)", "steps": [{"step": "Ni(CH2CHCH2)Cp(g) → Ni(CH2CHCH2)(Cp)*", "times": "2", "rev-vdW-DF2": [-1.93, 0.0, 3.8, 3.8, 3.7], "r²SCAN+rVV10": [-2.15, 0.0, 3.8, 3.8, 3.7], "optB88-vdW": [-2.04, 0.0, 3.8, 3.8, 3.7], "RPBE": [-0.57, 0.0, 3.7, 2.8, 2.3]}, {"step": "Ni(CH2CHCH2)(Cp)* → Ni(CH2CHCH2)* + (Cp)*", "times": "2", "note": "Its top is the highest of several saddles.", "rev-vdW-DF2": [-2.33, 0.38, 9.3, 10.0, 10.4], "r²SCAN+rVV10": [-2.57, 0.4, 9.1, 9.8, 10.3], "optB88-vdW": [-2.19, 0.41, 9.0, 9.7, 10.2], "RPBE": [-1.96, 0.43, 8.7, 9.5, 10.1], "bonds_at_the_saddle": "Ni–C 2.12 Å", "log10_prefactor": 13.3}, {"step": "Ni(CH2CHCH2)* → Ni* + CH2CHCH2*", "times": "2", "rev-vdW-DF2": [-0.61, 0.9, 2.8, 4.4, 5.6], "r²SCAN+rVV10": [-0.73, 0.92, 2.5, 4.3, 5.5], "optB88-vdW": [-0.56, 0.96, 2.1, 3.9, 5.2], "RPBE": [-0.5, 1.05, 1.2, 3.1, 4.5], "bonds_at_the_saddle": "Ni–C 3.09 Å", "log10_prefactor": 12.3}, {"step": "CH2CHCH2* → CH2CHCH* + H*", "times": "2", "rev-vdW-DF2": [0.37, 1.31, 1.2, 3.3, 4.8], "r²SCAN+rVV10": [0.28, 1.34, 0.8, 3.0, 4.6], "optB88-vdW": [0.37, 1.38, 0.4, 2.6, 4.2], "RPBE": [0.34, 1.39, 0.3, 2.6, 4.2], "bonds_at_the_saddle": "C–H 1.76 Å", "log10_prefactor": 14.8}, {"step": "CH2CHCH* → CHCHCH* + H*", "times": "2", "rev-vdW-DF2": [-0.31, 0.84, 5.8, 7.1, 8.0], "r²SCAN+rVV10": [-0.37, 0.89, 5.2, 6.6, 7.6], "optB88-vdW": [-0.37, 0.87, 5.4, 6.8, 7.7], "RPBE": [-0.31, 0.9, 5.1, 6.5, 7.5], "bonds_at_the_saddle": "C–H 1.58 Å", "log10_prefactor": 14.4}, {"step": "CHCHCH* → C2H2* + CH*", "times": "4/5", "rev-vdW-DF2": [0.18, 1.6, -3.5, -0.6, 1.4], "r²SCAN+rVV10": [0.06, 1.6, -3.4, -0.6, 1.4], "optB88-vdW": [0.27, 1.67, -4.2, -1.2, 0.9], "RPBE": [0.25, 1.78, -5.3, -2.2, 0.1], "bonds_at_the_saddle": "C–C 2.24 Å", "log10_prefactor": 13.5}, {"step": "CHCHCH* + C2H2* → CHCHCHCHCH*", "times": "4/5", "rev-vdW-DF2": [0.59, 1.48, -2.8, -0.1, 1.8], "r²SCAN+rVV10": [0.75, 1.67, -4.8, -1.7, 0.4], "optB88-vdW": [0.62, 1.49, -2.9, -0.2, 1.8], "RPBE": [0.76, 1.67, -4.8, -1.7, 0.4], "bonds_at_the_saddle": "C–C 2.11 Å", "log10_prefactor": 12.9}, {"step": "CHCHCHCHCH* → (Cp)*", "times": "4/5", "rev-vdW-DF2": [-0.45, 1.17, 0.9, 3.0, 4.5], "r²SCAN+rVV10": [-0.36, 1.28, -0.3, 2.0, 3.7], "optB88-vdW": [-0.39, 1.25, 0.0, 2.3, 3.9], "RPBE": [-0.47, 1.2, 0.5, 2.7, 4.3], "bonds_at_the_saddle": "C–C 2.28 Å", "log10_prefactor": 13.3}, {"step": "CH* → C* + H*", "times": "4/5", "rev-vdW-DF2": [0.42, 1.76, -4.0, -1.0, 1.2], "r²SCAN+rVV10": [0.24, 1.87, -5.2, -1.9, 0.4], "optB88-vdW": [0.39, 1.78, -4.2, -1.2, 1.0], "RPBE": [0.43, 1.78, -4.2, -1.2, 1.0], "bonds_at_the_saddle": "C–H 1.73 Å", "log10_prefactor": 14.5}, {"step": "2 C* → C2*", "times": "2/5", "rev-vdW-DF2": [-0.35, 1.61, -3.7, -0.7, 1.4], "r²SCAN+rVV10": [-0.06, 2.07, -8.6, -4.7, -2.0], "optB88-vdW": [-0.35, 1.57, -3.2, -0.3, 1.7], "RPBE": [-0.31, 1.67, -4.3, -1.2, 0.9], "bonds_at_the_saddle": "C–C 2.45 Å", "log10_prefactor": 13.5}, {"step": "CHCHCH* + C2* → CHCHCHCC*", "times": "2/5", "rev-vdW-DF2": [0.01, 1.53, -3.1, -0.3, 1.7], "r²SCAN+rVV10": [0.2, 1.68, -4.7, -1.6, 0.6], "optB88-vdW": [0.03, 1.58, -3.6, -0.7, 1.3], "RPBE": [0.01, 1.62, -4.1, -1.1, 1.0], "bonds_at_the_saddle": "C–C 2.18 Å", "log10_prefactor": 13.1}, {"step": "CHCHCHCC* → cyclo[CCCHCHCH]*", "times": "2/5", "rev-vdW-DF2": [-0.7, 1.45, -2.1, 0.6, 2.5], "r²SCAN+rVV10": [-0.67, 1.55, -3.1, -0.2, 1.8], "optB88-vdW": [-0.69, 1.41, -1.6, 1.0, 2.8], "RPBE": [-0.99, 1.3, -0.5, 1.9, 3.6], "bonds_at_the_saddle": "C–C 2.09 Å", "log10_prefactor": 13.4}, {"step": "2 H* → H2*", "times": "12/5", "rev-vdW-DF2": [1.15, 1.33, -0.4, 2.0, 3.7], "r²SCAN+rVV10": [1.43, 1.52, -2.3, 0.4, 2.3], "optB88-vdW": [1.15, 1.39, -1.0, 1.5, 3.2], "RPBE": [1.08, 1.35, -0.6, 1.8, 3.5], "bonds_at_the_saddle": "H–H 0.88 Å", "log10_prefactor": 13.7}, {"step": "H2* → H2(g)", "times": "12/5", "rev-vdW-DF2": [0.07, 0.07, 10.9, 10.9, 10.8], "r²SCAN+rVV10": [0.06, 0.06, 11.0, 11.0, 10.9], "optB88-vdW": [0.08, 0.08, 10.7, 10.7, 10.7], "RPBE": [-0.02, 0.0, 11.8, 11.6, 11.4], "log10_prefactor": 11.5}, {"step": "Ni* → Ni(s)", "times": "2", "reaction_energy_eV": {"rev-vdW-DF2": 0.51, "r²SCAN+rVV10": 0.51, "optB88-vdW": 0.49, "RPBE": 0.59}}, {"step": "(Cp)* + Si* → cyclo[CH(Si)CHCHCHCH]*", "times": "14/5", "rev-vdW-DF2": [0.59, 0.95, 3.8, 5.6, 6.9], "r²SCAN+rVV10": [0.7, 1.14, 1.8, 4.0, 5.5], "optB88-vdW": [0.51, 0.9, 4.4, 6.1, 7.3], "RPBE": [0.54, 0.79, 5.6, 7.1, 8.1], "bonds_at_the_saddle": "Si–C 2.34 Å", "log10_prefactor": 14.0}, {"step": "Ni(s) + Si* → NiSi(s)", "times": "2", "reaction_energy_eV": {"rev-vdW-DF2": -0.52, "r²SCAN+rVV10": -0.36, "optB88-vdW": -0.51, "RPBE": -0.45}}, {"step": "3 NiSi(s) → Ni3Si2(s) + Si*", "times": "2/3", "reaction_energy_eV": {"rev-vdW-DF2": -0.04, "r²SCAN+rVV10": -0.26, "optB88-vdW": 0.04, "RPBE": -0.13}}, {"step": "2 Ni3Si2(s) → 3 Ni2Si(s) + Si*", "times": "1/3", "reaction_energy_eV": {"rev-vdW-DF2": -0.21, "r²SCAN+rVV10": -0.31, "optB88-vdW": -0.21, "RPBE": -0.23}}]}, {"dose": "Si2Cl6", "sum": "1/2 Si2Cl6(g) → 3 Cl* + Si*", "steps": [{"step": "Si2Cl6(g) → Si2Cl6*", "times": "1/2", "rev-vdW-DF2": [-0.54, 0.0, 4.7, 4.7, 4.6], "r²SCAN+rVV10": [-0.58, 0.0, 4.7, 4.7, 4.6], "optB88-vdW": [0.0, 4.7, 4.7, 4.6], "RPBE": [0.39, 0.39, -4.1, -3.1, -2.4]}, {"step": "Si2Cl6* → SiCl2SiCl3* + Cl*", "times": "1/2", "rev-vdW-DF2": [-1.6, 0.41, 8.0, 8.8, 9.3], "r²SCAN+rVV10": [-1.75, 0.53, 6.8, 7.8, 8.5], "optB88-vdW": [-1.59, 0.45, 7.7, 8.5, 9.1], "RPBE": [-1.28, 0.88, 3.1, 4.7, 5.9], "bonds_at_the_saddle": "Cl–Si 2.18 Å", "log10_prefactor": 12.4}, {"step": "SiCl2SiCl3* → SiCl3* + SiCl2*", "times": "1/2", "rev-vdW-DF2": [-0.8, 0.42, 7.8, 8.6, 9.1], "r²SCAN+rVV10": [-0.9, 0.38, 8.3, 9.0, 9.5], "optB88-vdW": [-0.74, 0.58, 6.2, 7.3, 8.0], "RPBE": [-0.76, 0.91, 2.7, 4.3, 5.5], "bonds_at_the_saddle": "Si–Si 3.25 Å", "log10_prefactor": 12.3}, {"step": "SiCl3* → SiCl2* + Cl*", "times": "1/2", "rev-vdW-DF2": [-0.62, 0.15, 11.2, 11.5, 11.7], "r²SCAN+rVV10": [-0.7, 0.17, 11.0, 11.3, 11.5], "optB88-vdW": [-0.57, 0.21, 10.6, 10.9, 11.2], "RPBE": [-0.58, 0.31, 9.5, 10.1, 10.5], "bonds_at_the_saddle": "Si–Cl 2.98 Å", "log10_prefactor": 12.8}, {"step": "SiCl2* → SiCl* + Cl*", "rev-vdW-DF2": [-0.84, 0.35, 8.6, 9.2, 9.7], "r²SCAN+rVV10": [-1.06, 0.34, 8.7, 9.3, 9.8], "optB88-vdW": [-0.74, 0.46, 7.4, 8.3, 8.9], "RPBE": [-0.78, 0.54, 6.5, 7.6, 8.2], "bonds_at_the_saddle": "Cl–Si 2.42 Å", "log10_prefactor": 12.3}, {"step": "SiCl* → Cl* + Si*", "rev-vdW-DF2": [-0.37, 0.65, 5.4, 6.6, 7.4], "r²SCAN+rVV10": [-0.43, 0.63, 5.6, 6.8, 7.6], "optB88-vdW": [-0.37, 0.72, 4.6, 5.9, 6.9], "RPBE": [-0.32, 0.76, 4.2, 5.6, 6.6], "bonds_at_the_saddle": "Si–Cl 2.78 Å", "log10_prefactor": 12.3}]}, {"dose": "H2", "sum": "14/5 cyclo[CH(Si)CHCHCHCH]* + 2/5 cyclo[CCCHCHCH]* + 7/2 H2(g) + 3 Cl* → 16/5 CpH(g) + 3 HCl(g) + 14/5 Si*", "steps": [{"step": "cyclo[CH(Si)CHCHCHCH]* → (Cp)* + Si*", "times": "14/5", "rev-vdW-DF2": [-0.59, 0.37, 10.1, 10.8, 11.3], "r²SCAN+rVV10": [-0.7, 0.44, 9.3, 10.1, 10.7], "optB88-vdW": [-0.51, 0.39, 9.8, 10.6, 11.1], "RPBE": [-0.54, 0.25, 11.4, 11.8, 12.2], "bonds_at_the_saddle": "Si–C 2.34 Å", "log10_prefactor": 14.0}, {"step": "H2(g) → H2*", "times": "7/2", "rev-vdW-DF2": [-0.07, 0.0, 5.8, 5.7, 5.7], "r²SCAN+rVV10": [-0.06, 0.0, 5.8, 5.7, 5.7], "optB88-vdW": [-0.08, 0.0, 5.8, 5.7, 5.7], "RPBE": [0.02, 0.02, 5.8, 5.7, 5.7]}, {"step": "H2* → 2 H*", "times": "7/2", "rev-vdW-DF2": [-1.15, 0.18, 7.8, 8.0, 8.2], "r²SCAN+rVV10": [-1.43, 0.09, 8.8, 8.9, 8.9], "optB88-vdW": [-1.15, 0.25, 7.1, 7.5, 7.7], "RPBE": [-1.08, 0.28, 6.8, 7.2, 7.5], "bonds_at_the_saddle": "H–H 0.88 Å", "log10_prefactor": 9.6}, {"step": "cyclo[CCCHCHCH]* + H* → cyclo[CCHCHCHCH]*", "times": "2/5", "rev-vdW-DF2": [0.51, 1.38, -1.1, 1.3, 3.0], "r²SCAN+rVV10": [0.6, 1.52, -2.6, 0.1, 2.0], "optB88-vdW": [0.53, 1.45, -1.9, 0.7, 2.5], "RPBE": [0.54, 1.43, -1.6, 0.9, 2.7], "bonds_at_the_saddle": "C–H 1.49 Å", "log10_prefactor": 13.4}, {"step": "cyclo[CCHCHCHCH]* + H* → (Cp)*", "times": "2/5", "rev-vdW-DF2": [-0.35, 1.29, -0.7, 1.6, 3.2], "r²SCAN+rVV10": [-0.31, 1.37, -1.5, 0.9, 2.6], "optB88-vdW": [-0.28, 1.37, -1.6, 0.9, 2.6], "RPBE": [-0.14, 1.64, -4.4, -1.5, 0.6], "bonds_at_the_saddle": "C–H 1.87 Å", "log10_prefactor": 13.0}, {"step": "(Cp)* + H* → CpH*", "times": "16/5", "rev-vdW-DF2": [0.35, 1.22, 0.4, 2.6, 4.1], "r²SCAN+rVV10": [0.45, 1.38, -1.3, 1.2, 3.0], "optB88-vdW": [0.37, 1.24, 0.2, 2.4, 4.0], "RPBE": [0.32, 1.19, 0.7, 2.9, 4.4], "bonds_at_the_saddle": "C–H 1.46 Å", "log10_prefactor": 13.3}, {"step": "CpH* → CpH(g)", "times": "16/5", "rev-vdW-DF2": [1.98, 1.98, -1.5, 2.1, 4.6], "r²SCAN+rVV10": [2.3, 2.3, -4.9, -0.7, 2.2], "optB88-vdW": [1.89, 1.89, -0.5, 2.9, 5.2], "RPBE": [0.78, 0.78, 11.3, 12.7, 13.1], "log10_prefactor": 19.5}, {"step": "Cl* + H* → HCl*", "times": "3", "rev-vdW-DF2": [1.89, 1.94, -7.1, -3.6, -1.1], "r²SCAN+rVV10": [2.16, 2.17, -9.5, -5.6, -2.8], "optB88-vdW": [1.92, 2.02, -7.9, -4.3, -1.7], "RPBE": [1.82, 1.96, -7.3, -3.7, -1.2], "bonds_at_the_saddle": "Cl–H 1.40 Å", "log10_prefactor": 13.5}, {"step": "HCl* → HCl(g)", "times": "3", "rev-vdW-DF2": [0.28, 0.28, 11.5, 11.9, 12.1], "r²SCAN+rVV10": [0.29, 0.29, 11.3, 11.7, 12.0], "optB88-vdW": [0.31, 0.31, 11.2, 11.6, 11.9], "RPBE": [-0.04, 0.0, 13.0, 13.1, 13.1], "log10_prefactor": 14.3}]}]}, "competing_reactions": {"fastest_steps_of_each_reactant_and_ligand": {"Ni(CH2CHCH2)(Cp)*": [{"step": "Ni(CH2CHCH2)(Cp)* → Ni(CH2CHCH2)* + (Cp)*", "values": "as above"}, {"step": "Ni(CH2CHCH2)(Cp)* → Ni(Cp)* + CH2CHCH2*", "rev-vdW-DF2": [-2.65, 0.48, 8.7, 9.6, 10.2], "r²SCAN+rVV10": [-2.92, 0.49, 8.6, 9.5, 10.2], "optB88-vdW": [-2.53, 0.48, 8.7, 9.6, 10.2], "RPBE": [-2.44, 0.43, 9.2, 10.0, 10.6], "bonds_at_the_saddle": "Ni–C 2.86 Å", "log10_prefactor": 13.9}, {"step": "Ni(CH2CHCH2)(Cp)* → Ni(cyclo[CCHCHCHCH])(CH2CHCH2)* + H*", "note": "Its top is the highest of several saddles.", "rev-vdW-DF2": [-1.34, 3.3, 5.0, 6.2], "r²SCAN+rVV10": [-1.47, 1.18, 2.2, 4.1, 5.4], "optB88-vdW": [-1.35, 1.17, 2.2, 4.1, 5.4], "RPBE": [-1.29, 1.25, 1.3, 3.4, 4.8], "bonds_at_the_saddle": "C–H 1.36 Å", "log10_prefactor": 14.4}, {"step": "Ni(CH2CHCH2)(Cp)* → Ni(CH2CHCH2)Cp(g)", "rev-vdW-DF2": [1.93, 1.93, -1.3, 2.1, 4.5], "r²SCAN+rVV10": [2.15, 2.15, -3.7, 0.1, 2.8], "optB88-vdW": [2.04, 2.04, -2.5, 1.1, 3.6], "RPBE": [0.57, 0.57, 13.0, 13.1, 13.1], "log10_prefactor": 19.0}], "Si2Cl6*": [{"step": "Si2Cl6* → Si2Cl6(g)", "rev-vdW-DF2": [0.54, 0.54, 11.8, 12.6, 13.1], "r²SCAN+rVV10": [0.58, 0.58, 11.5, 12.3, 12.9], "optB88-vdW": [10.1, 11.2, 11.9], "RPBE": [-0.39, 0.0, 13.0, 13.1, 13.1], "log10_prefactor": 17.4}, {"step": "Si2Cl6* → SiCl2SiCl3* + Cl*", "values": "as above"}, {"step": "Si2Cl6* → 2 SiCl3*", "note": "Its top isn't a converged saddle, but is held where a learned potential's was.", "rev-vdW-DF2": [-1.79, 4.9, 6.2, 7.1], "r²SCAN+rVV10": [-1.95, 0.75, 4.4, 5.8, 6.8], "optB88-vdW": [-1.75, 0.76, 4.3, 5.8, 6.8], "RPBE": [-1.47, 1.16, 0.2, 2.3, 3.8], "log10_prefactor": 12.5}], "H2*": [{"step": "H2* → H2(g)", "values": "as above"}, {"step": "H2* → 2 H*", "values": "as above"}], "CH2CHCH2*": [{"step": "CH2CHCH2* → CH2CHCH* + H*", "values": "as above"}], "(Cp)*": [{"step": "(Cp)* → cyclo[CCHCHCHCH]* + H*", "rev-vdW-DF2": [0.35, 1.64, -2.6, 0.2, 2.2], "r²SCAN+rVV10": [0.31, 1.68, -3.1, -0.1, 1.9], "optB88-vdW": [0.28, 1.65, -2.8, 0.1, 2.1], "RPBE": [0.14, 1.78, -4.1, -1.0, 1.1], "bonds_at_the_saddle": "C–H 1.87 Å", "log10_prefactor": 14.6}, {"step": "(Cp)* → CHCHCHCHCH*", "rev-vdW-DF2": [0.45, 1.62, -3.4, -0.5, 1.6], "r²SCAN+rVV10": [0.36, 1.63, -3.6, -0.6, 1.5], "optB88-vdW": [0.39, 1.65, -3.7, -0.7, 1.4], "RPBE": [0.47, 1.68, -4.0, -1.0, 1.1], "bonds_at_the_saddle": "C–C 2.28 Å", "log10_prefactor": 13.8}]}, "the_precursor_alone": {"about": "One dose and purge of the precursor on the clean face at 400 °C, in rev-vdW-DF2's simulation.", "gases_given_off_less_taken_up_per_nm2": {"H2(g)": 6.4, "Ni(CH2CHCH2)Cp(g)": -5.2, "CpH(g)": 3.0, "C2H2(g)": 0.67, "CH3CHCH2(g)": 0.0056}, "left_on_each_nm2": {"Ni*": 2.6, "cyclo[CCCHCHCH]*": 2.6, "cyclo[CH(Si)CHCHCHCH]*": 2.5}, "one_of_its_routes": "Ni(CH2CHCH2)Cp(g) → Ni* + 8/5 CpH(g) + 1/5 H2(g)", "steps": [{"step": "Ni(CH2CHCH2)Cp(g) → Ni(CH2CHCH2)(Cp)*", "values": "as above"}, {"step": "Ni(CH2CHCH2)(Cp)* → Ni(CH2CHCH2)* + (Cp)*", "values": "as above"}, {"step": "Ni(CH2CHCH2)* → Ni* + CH2CHCH2*", "values": "as above"}, {"step": "CH2CHCH2* → CH2CHCH* + H*", "values": "as above"}, {"step": "CH2CHCH* → CHCHCH* + H*", "values": "as above"}, {"step": "CHCHCH* → C2H2* + CH*", "times": "2/5", "values": "as above"}, {"step": "2 CH* → C2H2*", "times": "1/5", "rev-vdW-DF2": [-0.19, 1.48, -3.1, -0.3, 1.6], "r²SCAN+rVV10": [-0.15, 1.59, -4.2, -1.2, 0.9], "optB88-vdW": [-0.2, 1.5, -3.3, -0.5, 1.5], "RPBE": [-0.3, 1.45, -2.7, 0.0, 1.9], "bonds_at_the_saddle": "C–C 2.11 Å", "log10_prefactor": 12.7}, {"step": "CHCHCH* + C2H2* → CHCHCHCHCH*", "times": "3/5", "values": "as above"}, {"step": "CHCHCHCHCH* → (Cp)*", "times": "3/5", "values": "as above"}, {"step": "(Cp)* + H* → CpH*", "times": "8/5", "values": "as above"}, {"step": "CpH* → CpH(g)", "times": "8/5", "values": "as above"}, {"step": "2 H* → H2*", "times": "1/5", "values": "as above"}, {"step": "H2* → H2(g)", "times": "1/5", "values": "as above"}]}, "by_thermodynamics": {"about": "Each reactant's most favourable overall reaction by itself or with the film, whatever its rate, among the calculated solids and this network's gases, by rev-vdW-DF2's free energy at 300 °C.", "Ni(CH2CHCH2)Cp": {"reaction": "17 NiSi(s) + Ni(CH2CHCH2)Cp(g) → 9 Ni2Si(s) + 8 SiC(s) + 5 H2(g)", "electronic energy, and free energy at 200, 300 and 400 °C with each gas at 1 bar, in eV": {"rev-vdW-DF2": [-3.74, -6.49, -6.87, -7.23], "r²SCAN+rVV10": [-4.73, -7.48, -7.86, -8.22], "optB88-vdW": [-4.34, -7.09, -7.47, -7.83], "RPBE": [-1.29, -4.03, -4.41, -4.77]}, "agreement": "The functionals agree on the sign at 300 °C, where they differ by up to 3.45 eV, or 52% of its mean size."}, "Si2Cl6": {"reaction": "1/2 NiSi(s) + Si2Cl6(g) → 1/2 NiSi2(s) + 3/2 SiCl4(g)", "electronic energy, and free energy at 200, 300 and 400 °C with each gas at 1 bar, in eV": {"rev-vdW-DF2": [-0.1, -0.37, -0.42, -0.46], "r²SCAN+rVV10": [-0.21, -0.48, -0.53, -0.57], "optB88-vdW": [-0.01, -0.28, -0.33, -0.38], "RPBE": [-0.12, -0.39, -0.44, -0.49]}, "agreement": "The functionals agree on the sign at 300 °C, where they differ by up to 0.20 eV, or 47% of its mean size."}, "H2": "none"}, "decomposition_in_the_gas": {"method": "Single points in Gaussian bases in our DFT code, on PBE0-D3(BJ) structures, for the single steps that a search with the learned potential OrbMol-v2 found likeliest. Saddles have transition-state theory's rates, and bonds that break without one a ceiling, from rejoining at every collision. The rates are for 10 Pa of the vapour in 100 Pa of N2, and are forward ones alone, so less is lost where the products rejoin. Surfaces, chains and routes of several steps aren't counted, and can be far faster. Against 5 measured rates of silanes' and aluminium alkyls' eliminations at high pressure, the rates were off by a mean factor of 18.1 in ωB97M-V, 19.8 in PBE0-D3(BJ) and 86.0 in r²SCAN-D4. As free-energy barriers, in ωB97M-V, 8 differences between them of over 0.2 eV (0.68 on average) were 29% off, and 100% had the right sign. So ωB97M-V missed our pass mark (tenfold, with differences under 50% off and 85% right in sign). No transition metal's rate was checked, nor the slowing at low pressure. These rates aren't in the simulation.", "Ni(CH2CHCH2)Cp": {"fastest_at_400_°C": "Ni(CH2CHCH2)Cp → NiHCp + CH2CCH2", "doubts": ["Some of these results are doubtful; see the notes after them."], "log10 of a ceiling on the calculated channels' forward rate per second at 200, 300 and 400 °C": {"ωB97M-V": [-7.3, -2.6, 0.7], "PBE0-D3(BJ)": [-8.6, -3.6, -0.2], "r²SCAN-D4": [-12.4, -6.8, -2.9], "ωB97M(2)": [-23.1, -15.6, -10.4], "CCSD(T)": [-15.0, -8.9, -4.7]}, "notes_on_the_results": {"doubts": ["The fastest channel, Ni(CH2CHCH2)Cp → NiHCp + CH2CCH2, needs a change of spin, so its real rate may be lower by many powers of ten.", "ωB97M-V's energy of Ni(CH2CHCH2)Cp → NiHCp + CH2CCH2 is 70 kJ/mol below CCSD(T)'s 337 (both electronic), so the main value is unsure.", "The energy of Ni(CH2CHCH2)Cp → NiHCp + CH2CCH2 by ωB97M(2) lies 97 kJ/mol outside the other functionals' 267 to 313 (all electronic). Either side may be wrong."]}}, "Si2Cl6": {"fastest_at_400_°C": "Si2Cl6 → SiCl4 + SiCl2", "log10 of the calculated channels' forward rate per second at 200, 300 and 400 °C": {"ωB97M-V": [-7.2, -3.5, -1.0], "PBE0-D3(BJ)": [-7.7, -3.9, -1.3], "r²SCAN-D4": [-7.7, -4.0, -1.3], "ωB97M(2)": [-8.3, -4.4, -1.7], "CCSD(T)": [-8.8, -4.8, -2.1]}}, "H2": {"fastest_at_400_°C": "H2 → 2 H", "log10 of a ceiling on the calculated channels' forward rate per second at 200, 300 and 400 °C": {"ωB97M-V": [-39.8, -31.6, -25.8], "PBE0-D3(BJ)": [-38.0, -30.1, -24.5], "r²SCAN-D4": [-39.4, -31.3, -25.6], "ωB97M(2)": [-39.8, -31.6, -25.8], "CCSD(T)": [-40.2, -31.9, -26.1]}}}}, "simulated_growth": {"about": "Simulated every 25 °C. Growth is the metal's atoms a nm² in the last cycle, and counts from 0.15. It's unlimited, as in chemical vapour deposition, if it's over 30 or if a dose of the precursor by itself still deposits over a quarter as much after 200 to 1,900 s of it, on the shared steps, which lack any traps or routes that this cycle's add. That deposit may then still be changing, by tenfold or more. What one reactant deposits otherwise is named at about that share, and etching is a net loss of the metal. Such rates assume an endless supply of gas. Self-limited growth needn't be saturated, since the cycle may clear the residues that stop a reactant by itself. A window is where growth is self-limited, the metal's share of the deposit is within 9 at.% of the film's, the precursor doesn't go on depositing with its residues, and no foreign solid is named. One is named only if it's favoured at the end of every dose (in unlimited growth, of the precursor's), among the elements and the incomplete set of compounds, nearly all binary, that were calculated. The face also has to hold over one atom a nm² of each of its foreign elements, even if only in whole ligands, so a solid may be favoured within a window too. Of several, the one that gains most for each of its atoms is named, though another may be more stable. Where the cycles swing, and no solid passes that test in all of them, one that passes it in over half of them is named. All four functionals put every checked deposition from a halide, a carbonyl or RuO4 too far uphill, by about half of its enthalpy's mean size, so a lack of growth, or etching, may be false even where they agree.", "doubt": "The precursor's carbon has no sink in the model's main runs, so any that stays shuts the face, and limits the growth by assumption. A lack of deposition by the precursor alone, or a window's upper end, is therefore no sign that it's stable. In the other limit, if its carbon can also become graphite with no barrier, which may be too easy, the precursor alone still stops up to 650 °C in rev-vdW-DF2. Other residues, or fragments that don't reach bare C, can still shut the face, so that is no sign of stability either. ", "rev-vdW-DF2": {"outcomes": {"50 to 75 °C": "no growth of NiSi", "100 to 375 °C": "no growth of NiSi, with solid C favoured", "400 to 550 °C": "self-limited growth, off the film's composition, with solid C favoured", "575 to 650 °C": "self-limited growth, off the film's composition"}, "°C": [100, 150, 200, 250, 300, 350, 400], "Ni in a cycle": [0, 0.026, 0.052, 0.0081, 0.037, 0.07, 0.22], "Si in a cycle": [0, 0.013, 0.026, 0, 0.018, 0.039, 0.12], "Ni from the precursor alone, with no sink for its carbon": [0.0077, 0, 0, 0.022, 0.0076, 0, 0], "Ni from the precursor alone, if its residues can form solids, and its carbon graphite, with no barrier": [0.0077, 0, 0, 0.023, 0.0079, 0.0091, 0], "still_changing_in_the_last_cycle": "125 and 225 to 275 °C", "earlier_cycles_that_did_grow_where_the_last_doesn't,_if_ten_or_more": {"250 °C": 35, "275 °C": 14, "300 °C": 15}, "C left in broken ligands by its first dose": [13, 19, 21, 22, 19, 19, 26], "at_375_°C_where_the_cycles_give_no_growth": {"left_on_each_nm2": {"cyclo[CCCHCHCH]*": 2.6, "Si*": 2.3, "Ni*": 1.5, "Cl*": 0.32}, "most_limiting_step": "cyclo[CCHCHCHCH]* + H* → (Cp)*, in the dose and purge of H2. Its barrier on the bare face is 1.29 eV. Made ten times faster both ways, it raises the growth a few cycles later from 0.12 to 0.31, the most of 24 tried that pile up no residue. Over the last 20 of 200 more cycles the mean growth is 0.34 with that haste, and 0.12 without."}}, "r²SCAN+rVV10": {"outcomes": {"50 to 75 °C": "no growth of NiSi", "100 to 400 °C": "no growth of NiSi, with solid C favoured", "425 to 525 °C": "self-limited growth, off the film's composition, with solid C favoured", "550 to 650 °C": "self-limited growth, off the film's composition"}, "°C": [100, 150, 200, 250, 300, 350, 400], "Ni in a cycle": [0, 0, 0.0068, 0.0074, 0.018, 0.013, 0.12], "Si in a cycle": [0, 0, 0, 0, 0, 0, 0], "Ni from the precursor alone, with no sink for its carbon": [0, 0, 0, 0.029, 0, 0, 0], "Ni from the precursor alone, if its residues can form solids, and its carbon graphite, with no barrier": [0, 0, 0, 0.029, 0, 0, 0], "still_changing_in_the_last_cycle": "75 and 250 to 450 °C", "earlier_cycles_that_did_grow_where_the_last_doesn't,_if_ten_or_more": {"250 °C": 42, "275 °C": 19, "300 °C": 14, "325 °C": 15, "350 °C": 18, "375 °C": 23, "400 °C": 28}, "C left in broken ligands by its first dose": [13, 13, 20, 21, 19, 22, 27], "at_400_°C_where_the_cycles_give_no_growth": {"left_on_each_nm2": {"Ni*": 7.8, "NiCl*": 4.7, "cyclo[CCCHCHCH]*": 2.5, "C*": 0.15}, "most_limiting_step": "Ni(CH2CHCH2)(Cp)* → Ni(CH2CHCH2)* + (Cp)*, in the dose and purge of Ni(CH2CHCH2)Cp. Its barrier on the bare face is 0.40 eV. Made ten times faster both ways, it raises the growth a few cycles later from 0.12 to 0.34, the most of 26 tried that pile up no residue. Over the last 20 of 200 more cycles the mean growth is 0.33 with that haste, and 0.12 without."}}, "optB88-vdW": {"outcomes": {"50 to 75 °C": "no growth of NiSi", "100 to 425 °C": "no growth of NiSi, with solid C favoured", "450 to 475 °C": "self-limited growth, with solid C favoured", "500 to 550 °C": "self-limited growth, off the film's composition, with solid C favoured", "575 to 650 °C": "self-limited growth, off the film's composition"}, "°C": [100, 150, 200, 250, 300, 350, 400], "Ni in a cycle": [0, 0.05, 0.0097, 0.0089, 0.012, 0.032, 0.06], "Si in a cycle": [0, 0.019, 0, 0, 0, 0.016, 0.03], "Ni from the precursor alone, with no sink for its carbon": [0, 0, 0, 0.0076, 0.01, 0, 0], "Ni from the precursor alone, if its residues can form solids, and its carbon graphite, with no barrier": [0, 0, 0, 0.0074, 0, 0, 0], "still_changing_in_the_last_cycle": "150 to 300 °C", "earlier_cycles_that_did_grow_where_the_last_doesn't,_if_ten_or_more": {"175 °C": 53, "200 °C": 49, "225 °C": 60, "250 °C": 39, "275 °C": 15, "300 °C": 14}, "where_the_layer_swings_from_cycle_to_cycle_so_that_the_last_ones'_mean_is_given": "525 °C", "C left in broken ligands by its first dose": [13, 16, 21, 21, 20, 18, 25], "at_400_°C_where_the_cycles_give_no_growth": {"left_on_each_nm2": {"cyclo[CCCHCHCH]*": 2.6, "Ni*": 2.6, "cyclo[CH(Si)CHCHCHCH]*": 2.5, "Cl*": 0.15}, "most_limiting_step": "cyclo[CCHCHCHCH]* + H* → (Cp)*, in the dose and purge of H2. Its barrier on the bare face is 1.37 eV. Made ten times faster both ways, it raises the growth a few cycles later from 0.06 to 0.33, the most of 21 tried that pile up no residue. Over the last 20 of 200 more cycles the mean growth is 0.33 with that haste, and 0.06 without."}}, "RPBE": {"outcomes": {"50 to 125 °C": "no growth of NiSi", "150 to 275 °C": "no growth of NiSi, with solid C favoured", "300 °C": "self-limited growth, off the film's composition, with solid C favoured", "325 °C": "no growth of NiSi, with solid C favoured", "350 to 475 °C": "no growth of NiSi", "500 to 550 °C": "no growth of NiSi, with solid C favoured", "575 to 650 °C": "self-limited growth, off the film's composition, with solid C favoured"}, "°C": [100, 150, 200, 250, 300, 350, 400], "Ni in a cycle": [0, 0, 0, 0.021, 0.28, 0, 0], "Si in a cycle": [0, 0, 0, 0, 0, 0, 0], "Ni from the precursor alone, with no sink for its carbon": [0, 0.023, 0, 0, 0.018, 0, 0], "Ni from the precursor alone, if its residues can form solids, and its carbon graphite, with no barrier": [0, 0.023, 0, 0, 0.023, 0.0068, 0], "still_changing_in_the_last_cycle": "125, 275 to 325 and 550 to 575 °C", "earlier_cycles_that_did_grow_where_the_last_doesn't,_if_ten_or_more": {"325 °C": 32, "350 °C": 19, "375 °C": 14, "400 °C": 11}, "C left in broken ligands by its first dose": [0.0097, 0.8, 2.6, 3.2, 4.0, 3.7, 1.9], "at_275_°C_where_the_cycles_give_no_growth": {"left_on_each_nm2": {"Ni*": 2.6, "CHCHCH*": 1.6, "Si*": 1.3, "cyclo[CCCHCHCH]*": 0.1}, "most_limiting_step": "None was confirmed. Making Ni(CH2CHCH2)(Cp)* → Ni(Cp)* + CH2CHCH2* ten times faster both ways raises the growth a few cycles later from 0.16 to 0.35, the most of 13 tried that pile up no residue, but that gain fades. Over the last 20 of 200 more cycles the mean growth is 0.15 with that haste, and 0.13 without. No other step was followed so long."}}, "rev-vdW-DF2, if every adsorbate crowds every other": {"50 to 75 °C": "no growth of NiSi", "100 to 600 °C": "no growth of NiSi, with solid C favoured", "625 to 650 °C": "self-limited growth, off the film's composition, with solid C favoured"}, "rev-vdW-DF2, if a metal atom can join or leave the film with one halogen, as at a kink": {"50 to 75 °C": "no growth of NiSi", "100 to 375 °C": "no growth of NiSi, with solid C favoured", "400 to 550 °C": "self-limited growth, off the film's composition, with solid C favoured", "575 to 650 °C": "self-limited growth, off the film's composition"}}, "one_simulated_cycle": {"about": "Cycle 100 of rev-vdW-DF2's simulation at 400 °C, on each nm². Only the largest amounts are given.", "doses": [{"dose": "Ni(CH2CHCH2)Cp", "gases_given_off_less_taken_up": {"H2(g)": 0.23, "Ni(CH2CHCH2)Cp(g)": -0.22, "C2H2(g)": 0.11}, "left_after_its_purge": {"cyclo[CCCHCHCH]*": 2.6, "Si*": 2.2, "Ni*": 2.2, "cyclo[CH(Si)CHCHCHCH]*": 0.22, "Cl*": 0.16}, "change_in_solids": {"Ni2Si(s)": 0.099, "NiSi(s)": -0.043, "Ni3Si2(s)": -0.04}}, {"dose": "Si2Cl6", "gases_given_off_less_taken_up": {"Si2Cl6(g)": -0.057, "H2(g)": 0.0081}, "left_after_its_purge": {"cyclo[CCCHCHCH]*": 2.6, "Si*": 2.0, "Ni*": 1.7, "Cl*": 0.49, "cyclo[CH(Si)CHCHCHCH]*": 0.22}, "change_in_solids": {"NiSi(s)": 0.18, "Ni3Si2(s)": 0.15, "Ni2Si(s)": -0.11}}, {"dose": "H2", "gases_given_off_less_taken_up": {"H2(g)": -0.36, "HCl(g)": 0.34, "CpH(g)": 0.28, "C2H2(g)": 0.032, "C2H4(g)": 0.011, "CH3(g)": 0.01}, "left_after_its_purge": {"cyclo[CCCHCHCH]*": 2.6, "Si*": 2.5, "Ni*": 2.0, "Cl*": 0.16}, "change_in_solids": {"NiSi(s)": -0.13, "Ni3Si2(s)": -0.1, "Ni2Si(s)": 0.1}}]}, "simulated_window_up_to_400_°C": {"rev-vdW-DF2": "none", "r²SCAN+rVV10": "none", "optB88-vdW": "none", "RPBE": "none", "agreement": "No functional has one.", "rev-vdW-DF2, if every adsorbate crowds every other": "none", "rev-vdW-DF2, if a metal atom can join or leave the film with one halogen, as at a kink": "none", "self-limited growth, without the window's other conditions": {"rev-vdW-DF2": "400 °C", "r²SCAN+rVV10": "none", "optB88-vdW": "none", "RPBE": "300 °C"}}}